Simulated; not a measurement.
{"formula": "La2Ti3O9", "space_group": "P6_3/m", "property": "band gap", "method": {"name": "HSE06, without phonons or spin–orbit coupling, but for the values that name the coupling", "program": "dft"}, "caution": "The crystal's structure or ground state is in some doubt; see the notes after the results.", "structure": {"cell": {"a": 6.924, "c": 10.632}, "sites": [["La", "4f", "1/3", "2/3", 0.0452], ["Ti", "6h", 0.3094, 0.0789, 0.25], ["O", "6h", 0.076, 0.7937, 0.25], ["O", "12i", 0.0642, 0.6202, 0.61]], "relaxed_in": "r²SCAN", "starting_structure": "a calculated one from the Materials Project"}, "values": {"band_gap_eV": 5.55, "gap_type": "indirect", "valence_top_at": "K", "conduction_bottom_at": "A", "least_direct_gap_eV": 5.66, "least_direct_gap_at": "K", "band_gap_with_spin_orbit_eV": 5.55}, "ground_state": {"method": "r²SCAN", "program": "dft", "energy_above_hull_meV_per_atom": 139, "band_gap_eV": 4.37, "magnetic_order": "none"}, "notes_on_the_results": {"notes": ["Spin–orbit coupling doesn't change the gap in r²SCAN on this structure, and so is taken not to change HSE06's.", "The remaining notes are on the crystal's structure and ground state.", "Another structure of this formula, one from the Materials Project in space group C2, lies 109 meV per atom below the crystal."], "on_the_method": {"known_error": "In our tests on 35 oxides of early transition metals to which it gave over 4 eV, HSE06's gap was always wider than the measured one, mostly an edge of absorption, by 1.0 eV on average."}}, "run_times": {"this_property": ["HSE06 single point with band energies (28 atoms, 18 k-points, bands at 3 k-points): 38 s on 16 vCPUs (AMD EPYC).", "r²SCAN+SOC single point with band energies (28 atoms, 48 k-points, with a search for the band edges over many further k-points): 23 s on 16 vCPUs (AMD EPYC).", "Together these used 16 vCPU-minutes.", "Of these, the runs added for a study of the band edges with spin–orbit coupling (methods run: r²SCAN+SOC) used 6.1 vCPU-minutes.", "A calculation may also rest on runs that weren't added for it."]}}